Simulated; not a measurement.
{"formula": "La5Ga2Te2", "space_group": "Cmce", "property": "electric field gradients and quadrupole couplings", "method": {"name": "r²SCAN+rVV10", "program": "dft", "known_error": "In our tests on 74 crystals, none a known magnet or with a U, 83 quadrupole couplings lay typically 10% from the measured ones, but small ones can be far off, and in four salts with nearly degenerate d orbitals Fe's Mössbauer splittings were mostly 1.6 to 3 times too large."}, "notes": ["The gradients are for atoms at rest. Vzz is the tensor's principal value of largest size. A coupling is the size of eQVzz/h, for the isotope's tabulated quadrupole moment Q (Stone, IAEA, INDC(NDS)-0833, 2021). A site's number counts its element's sites in the structure's order.", "Spin–orbit coupling is left out, which can move the gradients at and beside Te. In our tests it moved some heavy elements' by next to nothing, and Bi's in Bi₂Se₃ by over half.", "The gradients are those of the magnetic state, whose order, uneven filling of the orbitals or slight distortion can give a site a gradient or an asymmetry that the structure's symmetry forbids. Where it makes a site's atoms differ, the largest is given. An NQR line leaves out the hyperfine field of that order, which would split it.", "The remaining notes are on the crystal's structure and ground state.", "r²SCAN+rVV10 can give a metal moments that are too large, or that the real one lacks, and can choose the wrong order."], "caution": "Some of these results are doubtful; see the notes after them.", "values": {"sites": {"La1": {"Vzz_1e21_V_per_m2": 8.67, "asymmetry": 0.17, "isotope": "139La", "quadrupole_coupling_size_MHz": 43.2, "highest_NQR_line_MHz": 9.23}, "La2": {"Vzz_1e21_V_per_m2": -2.91, "asymmetry": 0.94, "isotope": "139La", "quadrupole_coupling_size_MHz": 14.5, "highest_NQR_line_MHz": 2.81}, "Ga": {"Vzz_1e21_V_per_m2": 4.27, "asymmetry": 0.1, "Vzz_axis": "towards a neighbouring Ga", "isotope": "69Ga", "quadrupole_coupling_size_MHz": 17.7, "highest_NQR_line_MHz": 8.85}, "Te": {"Vzz_1e21_V_per_m2": -0.54, "asymmetry": 0.3}}}, "structure": {"cell": {"a": 16.098, "b": 8.388, "c": 8.325}, "sites": [["La", "4a", 0, 0, 0], ["La", "16g", 0.1289, 0.1726, 0.3293], ["Ga", "8f", 0, 0.116, 0.6165], ["Te", "8d", 0.2054, 0, 0]], "relaxed_in": "r²SCAN+rVV10", "starting_structure": "a calculated one from the Alexandria database"}, "ground_state": {"method": "r²SCAN+rVV10", "program": "dft", "energy_above_hull_meV_per_atom": 19, "magnetic_order": "ferromagnetic"}, "notes_on_the_results": {"notes": ["Among the atoms of Ga, Vzz lies along 2 different directions.", "By Löwdin's projections, Ga's p orbital along the axis of Vzz holds 0.72 electrons, and the two across it 0.88 each on average. These counts move charge from anions to cations, so they compare only between sites with like neighbours, and to about 0.03 electron. In our tests an imbalance of under 0.2 electron followed the gradient poorly.", "At La1, La2 and Te, a coarser mesh of k-points may change the gradient by up to a quarter, or by 0.04 × 10²¹ V/m² where it is small.", "Where the asymmetry is near 1, Vzz's sign and axis say little."]}, "run_times": {"this_property": ["r²SCAN+rVV10 single point with electric field gradients, 2 runs (18 atoms, spin-polarised): 1.9 min (180 k-points) and 4.0 min (320 k-points) on 16 vCPUs (AMD EPYC).", "r²SCAN+rVV10 single point (18 atoms, 180 k-points, spin-polarised): 1.9 min on 16 vCPUs (AMD EPYC).", "Together these used 2.1 vCPU-hours."]}}